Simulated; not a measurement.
{"formula": "Hf4GaAl", "space_group": "P4/mcc", "property": "orbital make-up of the electronic states", "method": {"name": "r²SCAN, with Löwdin's projections of the states", "program": "our DFT code", "known_error": "In our tests on 61 crystals, our DFT code and VASP agreed within 0.05 eV on a centre and 1 point on a share nine times in ten, but another choice of orbitals often changes a share by 10 to 60% of itself, and typically moves a centre by 0.1 eV, or by 0.3 for an early metal's d and 0.7 for a metal's p."}, "notes": ["Our DFT code projects the states on free atoms' orbitals, made orthogonal by Löwdin's method, and our own script averages over energy, so counts and shares are approximate.", "A shell's centre is the mean energy of the middle 80% of its filled states, over all its element's atoms, and its marks are the means around their 10% and 90% points. Its count includes its share of the bonds, so a formally empty shell has one too.", "Energies are from the Fermi level, and states are counted down to −17 eV. A shell may have gaps between its marks, so its centre is a mean and needn't be a level. Weight in a distant band can pull a mark far out, and the centre too.", "Densities of states are of both spins, and are converged to about 5%, except beside narrow peaks and in dips. Those at the Fermi level are averaged over about 0.1 eV, so beside a steep edge they take in its tail.", "The rest of the states lies in shells that aren't named, such as most elements' outer s, or in no orbital, as between the atoms. Most metals' empty p shells aren't projected on, so their neighbours' counts and shares take in part of that weight.", "These states are calculated without spin–orbit coupling, which would split Hf 5d."], "structure": {"cell": {"a": 6.738, "c": 5.258}, "sites": [["Hf", "8m", 0.1508, 0.3452, 0], ["Ga", "2a", 0, 0, 0.25], ["Al", "2c", 0.5, 0.5, 0.25]], "relaxed_in": "r²SCAN", "starting_structure": "a calculated one from the Alexandria database"}, "values": {"filled_shells": {"Hf 5d": {"electrons_per_atom": 3.0, "centre_eV": -1.2, "lower_mark_eV": -4.0, "upper_mark_eV": -0.2}, "Ga 4s": {"electrons_per_atom": 1.0, "centre_eV": -6.61, "lower_mark_eV": -8.8, "upper_mark_eV": -2.4}, "Ga 4p": {"electrons_per_atom": 2.5, "centre_eV": -2.42, "lower_mark_eV": -6.2, "upper_mark_eV": -0.5}, "Al 3p": {"electrons_per_atom": 2.5, "centre_eV": -2.29, "lower_mark_eV": -5.5, "upper_mark_eV": -0.4}}, "states_at_the_fermi_level_per_eV_per_atom": 0.87, "mean_states_per_eV_per_atom_in_ranges_from_the_fermi_level": {"−1.5 to 0 eV": 1.25, "−0.3 to 0 eV": 1.32, "0 to 0.3 eV": 0.69, "0 to 1.5 eV": 0.49}, "shares_at_the_fermi_level_percent": {"Hf 5d": 76, "Al 3p": 8, "Ga 4p": 6, "the rest": 9}, "states_at_the_fermi_level_per_eV_per_atom_of_its_element": {"Hf 5d": 0.99, "Ga 4s": 0.022, "Ga 4p": 0.34, "Al 3p": 0.43}}, "ground_state": {"method": "r²SCAN", "program": "our DFT code", "energy_above_hull_meV_per_atom": 19, "magnetic_order": "none"}, "notes_on_the_results": {"notes": ["Within 1.5 eV of the Fermi level the density of states, per eV and atom and averaged over about 0.1 eV, is highest (1.73) at −0.85 eV. It stays above half of that from −1.08 to −0.03 eV. Within 1.5 eV of the Fermi level it is lowest (0.29) at +0.50 eV."]}, "run_times": {"this_property": ["Our DFT code, r²SCAN single point with density of states (12 atoms, 252 k-points, 1,300-point k-mesh for the density of states): 30 s on 16 vCPUs (AMD EPYC)."]}}